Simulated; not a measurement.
{"formula": "VSbO2F6", "space_group": "P-1", "property": "Seebeck coefficient against doping and temperature", "of": {"carriers": "holes"}, "method": {"name": "Boltzmann equation at a constant relaxation time, on r²SCAN's bands with spin–orbit coupling and without rVV10", "program": "The DFT code and BoltzTraP2 26.3.1", "known_error": "In our only tests with gaps over 1 eV in r²SCAN, on three oxides and TiCoSb, whose gaps reach 2.2 eV, it fell short of all 14 measured coefficients, typically by a third."}, "notes": ["BoltzTraP2 interpolated the bands from 82 k-points that symmetry leaves distinct, and misses further points near the edges by about 1 meV.", "Each mass is that of one parabolic band with as many holes and the same conductivity or Seebeck coefficient.", "While one sign of carrier conducts, the coefficient depends on how the relaxation time changes with energy, and not on its length. The second set of values has scattering in proportion to the density of states, which in doped crystals missed measurements by more, nearly always falling short, and sometimes had the wrong sign.", "Doping only moves the Fermi level in the static crystal's bands, which is crude at 10²¹ per cm³. Phonon drag and polarons are left out, and whether the crystal can be so doped or so heated isn't calculated.", "The remaining notes are on the crystal's structure and ground state.", "In our tests on thirteen oxides of pentavalent V, the gap in r²SCAN was from 13% narrower than the measured one to 30% wider, and more often wider."], "caution": "Some of these results are doubtful; see the notes after them.", "values": {"net_doping_per_cm3": [1e+18, 1e+19, 1e+20, 1e+21], "seebeck_coefficient_microvolt_per_K": {"300 K": [772, 573, 374, 166], "600 K": [780, 582, 383, 176], "900 K": [807, 608, 410, 208]}, "seebeck_coefficient_with_scattering_by_density_of_states_microvolt_per_K": {"300 K": [777, 578, 379, 173], "600 K": [784, 586, 386, 180], "900 K": [805, 606, 408, 205]}, "seebeck_coefficient_by_axis_microvolt_per_K": {"best conducting": {"300 K": [772, 573, 374, 166], "600 K": [776, 577, 378, 170], "900 K": [785, 587, 388, 182]}, "second": {"300 K": [771, 572, 373, 169], "600 K": [788, 590, 391, 186], "900 K": [822, 624, 426, 229]}, "third": {"300 K": [781, 583, 384, 180], "600 K": [907, 711, 514, 330], "900 K": [1058, 860, 662, 464]}}, "conductivity_over_relaxation_time_1e18_per_ohm_m_s": {"300 K": [0.0017, 0.017, 0.17, 1.5], "600 K": [0.001, 0.01, 0.1, 0.93], "900 K": [0.00076, 0.0075, 0.075, 0.68]}, "conductivity_over_relaxation_time_by_axis_1e18_per_ohm_m_s": {"best conducting": {"300 K": [0.0044, 0.044, 0.44, 4.1], "600 K": [0.0027, 0.027, 0.27, 2.4], "900 K": [0.0019, 0.019, 0.18, 1.6]}, "second": {"300 K": [0.00055, 0.0055, 0.055, 0.5], "600 K": [0.00035, 0.0035, 0.035, 0.32], "900 K": [0.00027, 0.0027, 0.027, 0.25]}, "third": {"300 K": [8.5e-05, 0.00085, 0.0085, 0.079], "600 K": [7.3e-05, 0.00073, 0.0073, 0.071], "900 K": [0.00014, 0.0014, 0.014, 0.15]}}, "fermi_level_below_the_valence_band_top_eV": {"300 K": [-0.2, -0.14, -0.08, -0.01], "600 K": [-0.42, -0.3, -0.19, -0.06], "900 K": [-0.66, -0.48, -0.3, -0.11]}, "conductivity_mass_in_electron_masses": {"300 K": [17, 17, 17, 18], "600 K": [27, 27, 27, 30], "900 K": [37, 37, 38, 41]}, "seebeck_mass_in_electron_masses": {"300 K": [8.6, 8.6, 8.5, 7.1], "600 K": [4.6, 4.6, 4.5, 3.9], "900 K": [3.8, 3.8, 3.7, 3.4]}, "highest_power_factor_over_relaxation_time_1e10_W_per_m_K2_s": {"300 K": 4.5, "600 K": 2.9, "900 K": 3.0}, "doping_at_that_power_factor_per_cm3": {"300 K": 7e+20, "600 K": 7e+20, "900 K": 1e+21}, "seebeck_coefficient_at_that_power_factor_microvolt_per_K": {"300 K": 199, "600 K": 205, "900 K": 208}, "gap_of_these_bands_eV": 3.54}, "structure": {"cell": {"a": 5.611, "b": 6.834, "c": 7.135, "alpha": 93.02, "beta": 69.89, "gamma": 90.18}, "sites": [["V", "2i", 0.1715, 0.2067, 0.2226], ["Sb", "2i", 0.3907, 0.7528, 0.2549], ["O", "2i", 0.1451, 0.9641, 0.2601], ["O", "2i", 0.4543, 0.2215, 0.0411], ["F", "2i", 0.0306, 0.7488, 0.9042], ["F", "2i", 0.166, 0.5658, 0.2039], ["F", "2i", 0.2228, 0.7391, 0.5359], ["F", "2i", 0.2333, 0.3024, 0.4296], ["F", "2i", 0.3898, 0.0537, 0.7089], ["F", "2i", 0.3784, 0.4459, 0.7571]], "relaxed_in": "r²SCAN+rVV10", "starting_structure": "a calculated one from the Open Quantum Materials Database"}, "ground_state": {"method": "r²SCAN+rVV10", "program": "dft", "energy_above_hull_meV_per_atom": 0, "magnetic_order": "none"}, "notes_on_the_results": {"notes": ["The holes are so heavy that they may hop rather than move in bands, which the calculation assumes.", "The bands have a gap of 3.54 eV, against a gap of 3.54 eV without spin–orbit coupling.", "Within 0.3 eV of their top, the valence bands have maxima at the zone-boundary point k = (0, 0, 0.5) (one valley) and at Γ (one valley, 0.28 eV lower). Here k is in the reciprocal axes of the conventional cell. Valleys with a barrier of under 15 meV between them count as one.", "The values without an axis are for grains of all orientations side by side. In so low a symmetry the axes are the conductivity's principal ones, which are found anew at each doping and temperature. It can conduct under 5% as well along the third as it does at best, so the coefficient there is of little use.", "The highest power factor is sought among the dopings of 10¹⁷ to 10²¹ per cm³ that give the coefficient the carriers' own sign, and leave the Fermi level within 0.5 eV of the gap. At 900 K it is still rising at one of those limits.", "The remaining notes are on the crystal's structure and ground state.", "The crystal's relaxation moved far from the starting structure."]}, "run_times": {"this_property": ["r²SCAN single point (20 atoms, 36 k-points): 14 s on 4 vCPUs (AMD EPYC).", "r²SCAN single point (20 atoms, 160 k-points): 22 s on 16 vCPUs (AMD EPYC).", "r²SCAN single point with band energies, 2 runs (20 atoms, 36 k-points): 8 s (bands at 67 k-points) and 14 s (bands at 156 k-points) on 16 vCPUs (AMD EPYC).", "r²SCAN+SOC single point with band energies, 2 runs (20 atoms, 36 k-points): 33 s (bands at 40 k-points) and 57 s (bands at 82 k-points) on 16 vCPUs (Intel Xeon).", "BoltzTraP2, band interpolation and Boltzmann transport (20 atoms, 19 bands, 82 irreducible k-points): 5 s on 4 vCPUs (AMD EPYC).", "BoltzTraP2, band interpolation and search for valleys (20 atoms, 19 bands, 82 irreducible k-points): 3 s on 4 vCPUs (AMD EPYC).", "Together these used 37 vCPU-minutes."]}}